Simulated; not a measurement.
{"property": "XPS core-level shifts at a defect", "host": "zinc-blende GaSb", "formula": "GaSb", "space_group": "F-43m", "defect": "S on a site of Sb", "symbol": "S_Sb(+1)", "charge": 1, "series": ["Core-level shifts of the host's atoms around a guest on a site of Sb in zinc-blende GaSb"], "method": "Every value is calculated by DFT, and not measured, in the plane-wave PAW program VASP 6.6.1. The cell has 216 sites, on a lattice from r²SCAN in our DFT code, with one mean-value k-point, a cutoff of 410 eV, a finer grid for the density than usual and the PAW files Ga_GW, S_GW and Sb_d_GW. The Ga that gets a hole has Ga_d_GW instead, whose d shell is in the valence, both with the hole and without, but not in the relaxation or the table of atoms. The start is the lowest state of this charge in an earlier search of many sites, shapes and spins, in r²SCAN and HSE06. Its relaxation is in the meta-GGA r²SCAN, as a closed shell. That state's bonds, charges and core levels are used to choose at most three atoms, within 5.5 Å of the defect. On that structure, r²SCAN, the screened hybrid HSE06 and the GGA PBEsol give each one's binding energy as the difference of two total energies (ΔSCF), without and with a whole core hole. Its electron leaves the cell, the valence electrons relax, and the atoms and the other core electrons are held. The hole has no spin, and there is no spin–orbit coupling. Such an energy holds a constant of the PAW file, so only its shift is given, from a reference in the same supercell. Our own code aligns each cell with the perfect one by its far atoms' core levels, and takes out the potential of a charged defect's images, as Kumagai and Oba's point charges (Phys. Rev. B 89, 195205) in the crystal's calculated static permittivity. Bader charges are from critic2, with the smooth valence density summed in the whole density's basins, so they can differ from all-electron ones. The warm-ups start from neutral atoms' density, which in a charged cell draws a harmless warning from VASP's mixer (BRMIX).", "definitions": "A positive shift is to a higher binding energy. It's that between two peaks of one sample, with one Fermi level, in the limit of few defects. A defect that moves the Fermi level also moves all the peaks together, which isn't counted. A charged defect's own potential is counted, with no screening by free carriers or by a nearby defect of the other sign. The initial-state part is from the Kohn–Sham core level in the ground state, and the screening part is the rest, which is negative where the electrons screen the hole better than at the reference. The final state is the one that an SCF with a closed shell reached, and there are no satellites, widths or intensities. Few atoms lie beside a dilute defect, so a shift doesn't show that its peak could be seen. A small v is a vacancy.", "lab_check": "This method missed its lab check, whose mark was a mean miss of 25%. On 36 shifts of a host's atom with one or two known bonds changed, r²SCAN's mean miss was 0.63 eV, or 56% of the measured shifts' mean size (59% in HSE06 and 52% in PBEsol). Of the 34 that were measured at 0.3 eV or more, it gave 33 the right sign and 1 almost no shift, but it gave the smaller shift of Si–H in silicon the wrong sign. All are lines of O, C, Si, Ge or As, so no metal's line was checked, and none was measured at a lone defect in a bulk crystal. They are of the same bond at a surface, at an interface or in a film, where its strain, screening and charge differ. Our shift was too large in 13 of the 14 where our defect was charged (mostly O–H), and too small in 15 of the 22 where it was neutral. On 6 shifts between two forms of a guest, mostly in heavily doped or implanted samples, r²SCAN's mean miss was 2.55 eV (89%), with every sign right. Most of that miss is from two shifts in SiO₂ between forms of opposite charge, which it made about 2.5 times too large.", "known_error": "In our tests in r²SCAN, a cell about twice as large moved 35 shifts at 16 charged defects by a mean 0.02 eV (1.5% of their mean size) and at most 0.08, and 12 shifts at 6 neutral ones by a mean 0.04 eV (6%) and at most 0.15, at a deep defect in silicon. A cutoff of 600 eV with harder PAW files for the light elements moved 20 shifts by a mean 0.01 eV (0.7%). Like atoms' core levels in the perfect cells differ by up to 0.04 eV, and mostly by under 0.01, so a shift of under 0.1 eV means little. Searching 47 defects again, with three times the random moves, found a state that was over 0.1 eV lower at 5 of their 154 stable charges (3%), all in oxides.", "notes": ["S's own line isn't given, as this defect is the reference for S's other forms in this crystal.", "With one k-point, atoms that should be alike beside a deep defect in silicon can differ in their places and shifts, and the most shifted of them is the one given. This host's narrow gap probably gives it the same error."], "lines": [{"line": "Ga 2p", "atom": "Ga2", "which": "the Ga whose bonds the defect changes most, or one of several such, which is on or near a site of its own, 2.5 Å from the nearest part of the defect", "neighbours_in_r²SCAN": "1 S at 2.54 Å and 3 Sb at 2.67 Å", "Bader_charge_in_r²SCAN_e": 0.47, "against": "the line of Ga in the perfect crystal", "shift_eV": {"r²SCAN": 0.59, "HSE06": 0.63, "PBEsol": 0.52}, "agreement_between_methods": "The three methods agree on the sign. They span 0.11 eV, or 19% of their mean size.", "parts_in_r²SCAN_eV": {"initial_state": 0.51, "screening": 0.08}, "alignment_and_images_included_in_r²SCAN_eV": 0.12, "reference_sites_in_r²SCAN": [{"neighbours": "4 Sb at 2.65 Å", "Bader_charge_e": 0.31}]}, {"line": "Sb 3d", "atom": "Sb12", "which": "of the Sb at and around the defect, the one with the largest initial-state shift, which is on or near a site of its own, 4.3 Å from the nearest part of the defect", "neighbours_in_r²SCAN": "4 Ga at 2.65 to 2.68 Å", "Bader_charge_in_r²SCAN_e": -0.31, "against": "the line of Sb in the perfect crystal", "shift_eV": {"r²SCAN": 0.21, "HSE06": 0.22, "PBEsol": 0.2}, "agreement_between_methods": "The three methods agree on the sign. They span 0.02 eV, or 10% of their mean size.", "parts_in_r²SCAN_eV": {"initial_state": 0.22, "screening": -0.01}, "alignment_and_images_included_in_r²SCAN_eV": 0.12, "reference_sites_in_r²SCAN": [{"neighbours": "4 Ga at 2.65 to 2.66 Å", "Bader_charge_e": -0.31}]}], "structure_in_r²SCAN": {"shape": "One S lies on a 4-fold site of Sb, with 4 Ga at 2.54 to 2.55 Å.", "largest_force_eV_per_Å": 0.03, "triplet_above_the_closed_shell_at_this_structure_and_k_point_eV": 0.81, "primitive_cell_Å": ["3.0663 -3.0663 0.0000", "-3.0662 0.0000 -3.0659", "3.0663 3.0663 0.0000"], "supercell_matrix": [[3, 6, 3], [3, 0, 3], [3, 0, -3]], "nearest_image_Å": 18.4}, "run_times": ["r²SCAN relaxation in VASP, with core levels and a triplet's single point (216 atoms): 5,738 s on 16 vCPUs (Intel Xeon).", "r²SCAN relaxation of the perfect cell in VASP, with core levels (216 atoms): 5,455 s on 16 vCPUs (Intel Xeon).", "r²SCAN single point in VASP, and its Bader charges in critic2, 2 runs (216 atoms): 2,804 to 4,642 s each on 16 vCPUs (AMD EPYC).", "r²SCAN single points without a core hole and with each, in VASP, from a semilocal warm-up, 4 runs (216 atoms): 3,869 to 6,236 s each on 16 vCPUs (AMD EPYC).", "HSE06 single point without a core hole, in VASP, from a semilocal warm-up, 4 runs (216 atoms): 12,891 to 19,009 s each on 16 vCPUs (AMD EPYC, Intel Xeon).", "HSE06 single point with a core hole, in VASP, from a semilocal warm-up, 4 runs (216 atoms): 15,067 to 19,507 s each on 16 vCPUs (AMD EPYC, Intel Xeon).", "PBEsol single points without a core hole and with each, in VASP, from a semilocal warm-up, 4 runs (216 atoms): 2,411 to 4,789 s each on 16 vCPUs (AMD EPYC, Intel Xeon).", "PBEsol single point without a core hole, in VASP, from a semilocal warm-up (216 atoms): 2,911 s on 16 vCPUs (AMD EPYC)."]}